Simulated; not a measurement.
{"formula": "CoPd2O6", "space_group": "P-31m", "property": "magnetic ground state among collinear orders", "method": {"name": "r²SCAN+U+rVV10 (U = 2.3 eV on Co)", "program": "dft", "known_error": "On oxides and halides with a U in our tests, it told rightly whether a magnet has a net moment or is an antiferromagnet in 158 of 184, missed measured ordered moments by 0.3 μB on average, and gave an order to 10 of 11 that really have none. Its competing phases and elements may have used one too. Put on one zero, their energies agreed within 0.13 meV per atom in nine of ten, but about one magnetic run in fifty ended in another state."}, "notes": ["The moments are spins alone, and a site's is that within a sphere whose radius is about 0.4 of its atom's shortest bond.", "In our tests on oxides, the gap in r²SCAN with a U missed measured ones by 0.5 eV on average, and was about as often too wide as too narrow."], "caution": "Some of these results are doubtful; see the notes after them.", "values": {"magnetic_order": "antiferromagnetic", "kind_of_order_is_decided_in_this_method": true, "net_moment_μB_per_formula_unit": 0.0, "site_moments_μB": {"Co": [1.08, -1.08], "O": [0.03, -0.03]}, "list_of_orders": [{"order": "the ground state's order (spins opposed in all of the Co–Co pairs at 4.23 Å and 2/3 at 5.15 Å)", "energy_meV_per_magnetic_atom": -2.4}, {"order": "spins opposed in half of the Co–Co pairs at 4.23 Å and 2/3 at 5.15 Å", "energy_meV_per_magnetic_atom": -2.3}, {"order": "spins opposed in none of the Co–Co pairs at 4.23 Å and 2/3 at 5.15 Å", "energy_meV_per_magnetic_atom": -1.7}, {"order": "spins opposed in all of the Co–Co pairs at 4.23 Å and none at 5.15 Å", "energy_meV_per_magnetic_atom": -0.4}, {"order": "parallel spins", "energy_meV_per_magnetic_atom": 0}]}, "structure": {"cell": {"a": 5.148, "c": 4.226}, "sites": [["Co", "1a", 0, 0, 0], ["Pd", "2c", "1/3", "2/3", 0], ["O", "6k", 0.3193, 0, 0.2248]], "relaxed_in": "r²SCAN+U+rVV10 (U = 2.3 eV on Co)", "starting_structure": "a calculated one from the Alexandria database"}, "ground_state": {"method": "r²SCAN+U+rVV10", "program": "dft", "energy_above_hull_meV_per_atom": 100}, "notes_on_the_results": {"notes": ["By their coarse meshes of k-points, the list's energies can be several meV off.", "Spins are opposed in all of the Co–Co pairs at 4.23 Å and in 2/3 at 5.15 Å. The spins form alternating (101) layers, 3.1 Å apart.", "This is the lowest state found from 15 collinear starts. The list's distances and energies, per Co, are from rougher runs with fewer k-points, on the structure relaxed from parallel spins. With the two compared states relaxed and with the full k-points, this state lies 2.5 meV per Co below parallel spins. The list leaves out the state without moments, which lies at +282.", "The electrons with a U may settle in several states, and this is the lowest that a search found in this cell. A run that starts from free atoms' orbitals, with high parallel spins, ends instead in a metal with moments of 2.6 μB. That lies 118 meV per atom above the lowest state that a search of the orbitals finds, with both on a starting guess that a learned potential had relaxed and DFT hadn't."]}}